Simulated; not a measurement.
{"formula": "Yb3Ge8", "space_group": "P-1", "property": "plasma frequency and Fermi velocity", "method": {"name": "r²SCAN", "program": "The DFT code and BoltzTraP2 26.3.1", "known_error": "In our tests on 28 metals, its plasma frequencies missed the measured ones by 13% in the median and were mostly too high, most of all in the magnets Fe and FeSn, at 1.7 and 2.6 times the measured."}, "notes": ["BoltzTraP2 interpolated the bands from 5462 irreducible k-points. The sums over the Fermi surface are at 300 K, without spin–orbit coupling. The plasma frequency is Drude's, unscreened. All electrons are taken to have one mean free path λ, which isn't calculated. Correlations that make electrons heavier are left out.", "The remaining notes are on the crystal's structure and ground state.", "r²SCAN binds trivalent Yb too weakly, by about 0.6 eV for each Yb atom beyond its usual error, and divalent YbCl₂ by 0.4, in our tests against measurement. It also puts Yb's filled 4f levels too high, which narrows the gap of a compound of divalent Yb or closes it."], "caution": "The crystal's structure or ground state is in some doubt; see the notes after the results.", "structure": {"cell": {"a": 7.353, "b": 7.446, "c": 10.364, "alpha": 69, "beta": 70.39, "gamma": 64.64}, "sites": [["Yb", "2i", 0.162, 0.4076, 0.2262], ["Yb", "2i", 0.1715, 0.8199, 0.3721], ["Yb", "2i", 0.3192, 0.064, 0.7792], ["Ge", "2i", 0.1282, 0.8578, 0.074], ["Ge", "2i", 0.1704, 0.8038, 0.687], ["Ge", "2i", 0.1787, 0.4085, 0.93], ["Ge", "2i", 0.1784, 0.394, 0.5164], ["Ge", "2i", 0.3251, 0.0471, 0.4737], ["Ge", "2i", 0.3291, 0.0549, 0.0809], ["Ge", "2i", 0.3757, 0.6268, 0.9077], ["Ge", "2i", 0.3794, 0.4637, 0.6379]], "relaxed_in": "r²SCAN", "starting_structure": "a measured one from the Crystallography Open Database"}, "values": {"plasma_frequency_eV": 1.79, "rms_fermi_velocity_1e5_m_per_s": 2.08, "resistivity_times_mean_free_path_1e-16_ohm_m2": 35.1, "lowest_plasma_frequency_eV": 1.6, "highest_plasma_frequency_eV": 2.01, "resistivity_times_mean_free_path_along_best_axis_1e-16_ohm_m2": 28.9, "resistivity_times_mean_free_path_along_worst_axis_1e-16_ohm_m2": 40.9}, "ground_state": {"method": "r²SCAN", "program": "dft", "energy_above_hull_meV_per_atom": 17, "magnetic_order": "none"}, "notes_on_the_results": {"notes": ["The plasma frequency is 2.01 eV at 16° from c, 1.73 at 25° from [11−1] and 1.60 at 19° from the normal to the ac plane, with a root mean square of 1.79. On their own k-mesh, these sums have 0.60 states per eV and atom at the Fermi level.", "The resistivity times λ is 28.9 × 10⁻¹⁶ Ω m² at 19° from c, 37.8 at 15° from [11−1] and 40.9 at 18° from [1−10], with a harmonic mean of 35.1.", "The remaining notes are on the crystal's structure and ground state.", "Spin–orbit coupling takes the ground state's density of states at the Fermi level from 0.64 to 1.73 per eV per atom. So large a change may come from a sharp peak, and is then unreliable."]}, "run_times": {"this_property": ["r²SCAN single point with band energies, 21 runs (22 atoms, 120 k-points): from 42 s (bands at 85 k-points) to 3.5 min (bands at 607 k-points) on 16 vCPUs, summing to 39 min.", "BoltzTraP2, band interpolation and Boltzmann transport, 4 runs (22 atoms): from 7 s (45 bands, 85 irreducible k-points) to 28 s (46 bands, 1,882 irreducible k-points) on 4 vCPUs, summing to 54 s.", "BoltzTraP2, band interpolation and Boltzmann transport (22 atoms, 46 bands, 5,462 irreducible k-points): 88 s on 32 vCPUs (AMD EPYC).", "Together these used 11 vCPU-hours."]}}